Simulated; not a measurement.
{"formula": "MgIn2VO6", "space_group": "P1", "property": "relaxed structure and formation energy", "method": {"name": "r²SCAN+U (U = 1 eV on V)", "program": "dft", "known_error": "On oxides and halides with a U in our tests, it missed measured formation enthalpies by 0.03 eV per atom and volumes by 1% on average. Its competing phases and elements may have used any of our builds. Put on one zero, their energies agreed within 0.13 meV per atom in nine of ten, but about one magnetic run in fifty ended in another state."}, "notes": ["A learned potential took the relaxation's first steps, and DFT finished it. No distortion of lower symmetry was looked for, except any that an order of spins or orbitals brings, so the crystal may be unstable against one.", "The hull is built from a list of measured and predicted phases of these elements, in the same method. Most of those were relaxed by a learned potential and then loosely by DFT, which in a few left the potential's cell as it was.", "The energies of the metals with a U, and of O₂, F₂ and Cl₂, each have a shift that is fitted to measured formation enthalpies.", "A label such as In1 counts that element's sites, in the structure's order.", "The formation energy is relative to hcp Mg, tetragonal In, V's fitted energy and O₂'s fitted energy.", "Our list of phases has no other structure of this formula, so none was compared.", "In our tests on six oxides and oxyhalides of Ti or V with one d electron, the gap in r²SCAN with a U was 0.1 to 0.7 eV too narrow in three, but about 0.8 too wide in the three whose measured gaps are only 0.1 to 0.2 eV.", "r²SCAN+U can choose the wrong magnetic order, or give one to a crystal that really has none.", "A U can give moments to a compound with one d electron that really has none, as it does the metal SrVO₃, and VO₂, whose ions really pair."], "caution": "Some of these results are doubtful; see the notes after them.", "values": {"formation_energy_eV_per_atom": -2.279, "energy_above_hull_meV_per_atom": 65, "band_gap_eV": 1.09, "gap_is_direct": false, "least_direct_gap_eV": 1.22, "density_g_per_cm3": 5.92, "volume_Å3_per_atom": 11.24, "magnetic_order": "ferromagnetic", "kind_of_order_is_decided_in_this_method": false, "net_moment_μB_per_formula_unit": 1.0, "dimensions_of_bonding": 3, "is_polar": true, "nearest_neighbours_Å": {"V–O": 1.8, "Mg–O": 2.02, "In–O": 2.09}, "neighbours": {"Mg": "6 O at 2.02 to 2.26 Å [MgO₆ octahedron, uneven bonds, angles 80 to 103°]", "In1 and In2": "6 O at 2.09 to 2.38 Å [InO₆ octahedron, uneven bonds, angles 72 to 111°]", "V": "6 O at 1.80 to 2.06 Å [VO₆ octahedron, uneven bonds, angles 80 to 100°]", "O1, O3, O4, O5 and O6": "1 Mg at 2.02 to 2.26 Å, 1 V at 1.93 to 2.06 Å and 2 In at 2.09 to 2.25 Å", "O2": "1 V at 1.80 Å, 2 In at 2.19 and 2.38 Å and 1 Mg at 2.24 Å"}, "shortest_distances_of_other_pairs_Å": {"In–V": 2.96, "Mg–In": 3.06, "Mg–V": 3.76, "In–In": 3.79}, "lowest_mixture_of_other_formulas": [{"formula": "In2O3", "space_group": "Ia-3", "share_of_atoms": 0.5, "formation_energy_eV_per_atom": -1.94, "structure_is_from": "the Materials Project"}, {"formula": "MgVO3", "space_group": "Cmcm", "share_of_atoms": 0.5, "formation_energy_eV_per_atom": -2.749, "structure_is_from": "the Materials Project"}], "energy_above_that_mixture_meV_per_atom": 65}, "structure": {"cell": {"a": 5.227, "b": 5.296, "c": 5.541, "alpha": 61.62, "beta": 89.63, "gamma": 60.68}, "sites": [["Mg", "1a", 0, 0, 0], ["In", "1a", 0.2897, 0.4306, 0.8494], ["In", "1a", 0.78, 0.4452, 0.3431], ["V", "1a", 0.4955, 0.0069, 0.4854], ["O", "1a", 0.1293, 0.5046, 0.1973], ["O", "1a", 0.2446, 0.9206, 0.6848], ["O", "1a", 0.3777, 0.9257, 0.1981], ["O", "1a", 0.6217, 0.1654, 0.6892], ["O", "1a", 0.7024, 0.1791, 0.2002], ["O", "1a", 0.8607, 0.5446, 0.6773]], "relaxed_in": "r²SCAN+U (U = 1 eV on V)", "before_relaxation": {"source": "a calculated one from the Alexandria database", "space_group": "P1", "cell": {"a": 5.296, "b": 5.368, "c": 5.628, "alpha": 61.63, "beta": 89.55, "gamma": 60.62}, "sites": [["Mg", "1a", 0, 0, 0], ["In", "1a", 0.2877, 0.4326, 0.8486], ["In", "1a", 0.7805, 0.4437, 0.3463], ["V", "1a", 0.4951, 0.0098, 0.4822], ["O", "1a", 0.1279, 0.5051, 0.1974], ["O", "1a", 0.2423, 0.9201, 0.6861], ["O", "1a", 0.3775, 0.9257, 0.1984], ["O", "1a", 0.6202, 0.1667, 0.6903], ["O", "1a", 0.7025, 0.1781, 0.2022], ["O", "1a", 0.8602, 0.5435, 0.6788]]}}, "notes_on_the_results": {"notes": ["Through its 6 O, Mg shares a face with 1 In, edges with 3 In, and corners with 3 In and 6 V. Through its 6 O, In1 shares a face with 1 V, edges with 3 Mg, and corners with 6 In (In–O–In 120 to 125°) and 3 V. Through its 6 O, In2 shares a face with 1 Mg, edges with 3 V, and corners with 3 Mg and 6 In (In–O–In 120 to 125°). Through its 6 O, V shares a face with 1 In, edges with 3 In, and corners with 6 Mg and 3 In.", "The magnetic order is undecided, since the lowest states are too close to rank with confidence.", "The gap depends on the order: in r²SCAN+U and on the same k-points, another state, with opposed spins and no net moment, has a gap that is 0.15 eV wider.", "Occupations of the d shells' natural orbitals, out of 1 for each spin, with U = 1 eV on V: V, majority 0.99, 0.36, 0.30, 0.21 × 2 and minority 0.32, 0.29, 0.17, 0.16, 0.11.", "The electrons with a U may settle in several states, and this is the lowest that a search found in this cell.", "The band gap is indirect, from a point near k = (0.63, 0.46, 0.33) to the zone-boundary point k = (0.5, 0.5, 0). Both edges of the gap belong to the majority spin. The least direct gap within one spin lies at a point near k = (0.53, 0.41, 0.32). Here k is in the reciprocal axes of the conventional cell."]}, "run_times": {"relaxation_and_ground_state": ["The learned potential PET-OMat, first guess at the structure, which DFT may not use (10 atoms): 13 s on 4 vCPUs (AMD EPYC).", "r²SCAN+U single point, 9 runs (10 atoms): from 10 s (100 k-points, light settings) to 23 s (100 k-points, spin-polarised) on 4 vCPUs (AMD EPYC), summing to 2.4 min.", "r²SCAN+U single point, 9 runs (spin-polarised): from 9 s (20 atoms, 40 k-points, light settings) to 1.7 min (40 atoms, 96 k-points) on 16 vCPUs, summing to 3.2 min.", "r²SCAN+U search for the lowest filling of the orbitals, 2 runs (10 atoms, 3×3×3 k-mesh, spin-polarised, light settings): 14 to 23 s each on 4 vCPUs (AMD EPYC).", "r²SCAN+U relaxation, 4 runs (spin-polarised): from 24 s (10 atoms, 100 k-points, 8 steps) to 43 s (20 atoms, 192 k-points, 2 steps) on 16 vCPUs (AMD EPYC), summing to 2.1 min.", "r²SCAN+U single point with band energies, 2 runs (10 atoms, 384 k-points, spin-polarised): 25 s (bands at 45 k-points) and 32 s (bands at 262 k-points) on 16 vCPUs (AMD EPYC).", "Together these used 1.9 vCPU-hours."]}}